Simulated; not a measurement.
{"property": "core-level binding energies and their shifts (XPS)", "surface": "bare NiSi(010), in the setting Pnma, whose b is the shortest axis", "species": "MoOCl4 (tetrachlorooxomolybdenum), adsorbed whole. Its Mo is bonded to 1 Ni and 1 Si of the surface; its O is bonded to 1 Si of the surface; 1 of its Cl is bonded to 1 Ni of the surface; 2 of its Cl are each bonded to 1 Si of the surface.", "structure_from": "r²SCAN+rVV10 in our DFT code relaxed it, after a search with a learned potential. It's the lowest structure found in which the adsorbate stays whole, but the search also met a lower product of a reaction. In that functional it lies at -4.34 eV from the clean slab and the free adsorbate.", "series": ["Core levels after adsorption of compounds of Mo on bare NiSi(010), in the setting Pnma, whose b is the shortest axis, changing the ligands", "Core levels after adsorption of MoOCl4 on bare silicides and aluminides, changing the compound"], "slab": "The slab was cut from the bulk crystal, with 5 atomic layers. The lowest 2 are held at the bulk's places. Here its cell has 40 Ni, 40 Si, Mo, O and 4 Cl in all, on 1.13 nm², which makes 0.89 of the added species per nm². This five-layer slab takes a (1×2) distortion of up to 0.5 Å, which is calculated and not a measured one, and an adsorbate can change it. The clean face is metastable, as a rearranged form of a slab of 80 atoms lies about 0.1 eV lower in r²SCAN+rVV10.", "definition": "A binding energy is the energy that takes one electron out of that atom's core shell, with the other electrons relaxed and the nuclei held, as in the main line of an X-ray photoelectron spectrum (XPS). It counts from the Fermi level. For a shift from a gas, the clean face's work function is added. A shift is this line less the other, so that a positive one is a higher binding energy. Its initial-state part is the change in the depth of the shell's Kohn–Sham level without a hole, and its final-state part is the rest, which is negative where the hole is better screened. Satellites, multiplets and vibrations are left out.", "method": "Plane-wave PAW DFT in VASP 6.6.1, in r²SCAN, RPBE and PBEsol, all on that one structure, with a cutoff of 450 eV, real-space projectors, Gaussian smearing of 0.15 eV, a shifted 3×3 mesh, and the Coulomb kernel cut off across the vacuum. The PAW files are Ni, Si_GW, Mo_sv, O and Cl_GW. Each energy is the difference of two self-consistent total energies, with and without the hole (ΔSCF). The hole is spherical and has no spin, and the rest of the core is frozen. The runs have no spin. The electron goes to the Fermi level. Our own classical correction, for a charge and its mirror image with the calculated dipole, takes out the repulsion of the hole's periodic images. Charges are Bader's, from critic2, and count the hole's own. They're only a rough guide to a shift, since a hole makes its atom's basin swell, and the border between two atoms of one element moves easily. So a species' gain of Bader electrons overstates what the hole draws from the slab, most of all where its atom is bonded to the surface. A bond here is a distance within about 0.4 Å of the sum of two covalent radii.", "scale": "The calculation gives only differences, so each functional is made to match one measured line of each element, which no shift depends on: Mo 3d5/2 at 227.9 eV from the Fermi level in molybdenum (as given by the X-Ray Data Booklet); Cl 2p3/2 at 207.39 eV in HCl gas (as given by Beach, 1985); O 1s at 539.9 eV in H2O gas (as given by Ozaki et al., 2016); Ni 2p3/2 at 852.8 eV from the Fermi level in NiAl (as given by Hsu et al., 1988); Si 2p3/2 at 107.1 eV in SiH4 gas (our estimate from the 107.3 eV that Ozaki et al., 2016 give for Si 2p, which we take for the doublet's centre).", "known_errors": "Our lab check was on faces of metals, clean and with atoms or small molecules. r²SCAN missed 19 measured shifts of the substrate's own top atoms by 0.07 eV on average, or 20% of their mean size (RPBE by 0.06 eV and PBEsol by 0.06 eV), and by 0.1 at most, and had the right sign in 15 of the 15 of 0.2 eV or more. It missed 34 binding energies by 0.20 eV on average, or 0.05% (RPBE by 0.26 eV and PBEsol by 0.27 eV), and by 0.7 at most. In a change of those from one species or surface to another it missed by 0.29 eV, or 23% of the changes' mean size. That met our own marks. It had no case like this one, with such a species on this sort of substrate, so these values' errors may be larger. A transition metal's own line in a compound is less sure: r²SCAN missed 6 measured shifts of Ti, Cr, Fe and Co between gases by 0.45 eV on average, or 18% (HSE06 by 0.30 eV). The scale of Mo and Ni is set in a metallic crystal, and carries over to other materials less well. On such scales r²SCAN's binding energies of gases were off from measurements by -0.1 to +0.1 eV for Sn, -1.2 to -0.3 eV for Ti, -1.1 to -0.3 eV for Cr, +0.3 to +0.4 eV for Fe and +0.2 to +0.9 eV for Co (at most 0.3%), and no other element was tested. A distance between such a line and another element's has that error too, and shifts between like compounds should be surer. On the molecules by which we chose the PAW files, r²SCAN's shifts differed on average from those of all-electron PySCF, whose whole core relaxes, by 0.17 eV for Mo (3%; 4 molecules; 0.04 eV in the final-state part alone), 0.09 eV for Cl (3%; 7 molecules; 0.03 eV in the final-state part alone), 0.03 eV for O (2%; 8 molecules; 0.05 eV in the final-state part alone), 0.08 eV for Ni (8%; 3 molecules; 0.23 eV in the final-state part alone) and 0.18 eV for Si (7%; 6 molecules; 0.11 eV in the final-state part alone). In tests on Al, Cu or Ru, a line moved by 0.02 eV on average and 0.07 at most with the holes twice as far apart, at the same coverage (6 holes, in PBEsol); by 0.01 eV on average and 0.02 at most with a finer k-mesh (6 holes, in PBEsol); by 0.04 eV on average and 0.14 at most with a cutoff of 600 eV and exact projectors (6 holes, in r²SCAN). At the top of a tall species the holes' distance moved one by 0.11 eV. No thicker slab of a metal was tested. No shift of a surface species from a free molecule was checked against measurements, and such a one also has the error of the face's vacuum level. The lines are for this coverage, and include the field of the species in the other cells. In three PBEsol tests outside metals, a quarter of the coverage moved a line by 0.14 to 0.37 eV, or 14 to 27% of the species' change to the vacuum level. A line also depends on its structure: bonds 0.02 Å shorter moved one molecule's Hf 4f by 0.22 eV.", "substrate": {"about": "Its own lines are of a hole in a supercell of 96 atoms of the bulk crystal, at the slab's calculated lattice. The scales' crystals have lattices of their own, so even a pure metal's line can differ a little from the one that sets its scale.", "binding_energy_eV": {"Ni 2p3/2": {"r²SCAN": 853.74, "RPBE": 853.68, "PBEsol": 853.66}, "Si 2p3/2": {"r²SCAN": 99.57, "RPBE": 99.68, "PBEsol": 99.77}}, "clean_face's_work_function_eV": {"r²SCAN": 4.72, "RPBE": 4.54, "PBEsol": 4.73}, "work_function_with_the_species_in_r²SCAN_eV": 5.53}, "lines": [{"line": "Mo 3d5/2", "atom": "Mo1", "which_is": "Mo in MoOCl4, bonded to O and 4 Cl, and to Si and Ni of the surface", "atoms_like_it_with_itself": 1, "bond_lengths_ang": {"O": [1.84], "Cl": [2.31, 2.4, 2.44, 2.65], "surface Si": [2.54], "surface Ni": [2.76]}, "height_over_the_clean_face's_outermost_heavy_atom_ang": 2.0, "binding_energy_eV": {"r²SCAN": 228.9, "RPBE": 228.8, "PBEsol": 228.8}, "shifts": [{"from": "free MoOCl4's Mo bonded to O and 4 Cl", "eV": {"r²SCAN": -6.45, "RPBE": -6.22, "PBEsol": -6.0}, "initial-state_part_in_r²SCAN_eV": -2.85, "final-state_part_in_r²SCAN_eV": -3.6}], "in_r²SCAN": {"bader_charge_without_and_with_the_hole_e": [1.64, 1.24], "species'_gain_of_bader_electrons_with_the_hole": 1.21, "correction_for_the_hole's_images_already_included_eV": 0.0}}, {"line": "Cl 2p3/2", "atom": "Cl2", "which_is": "Cl in MoOCl4, bonded to Mo, and to Si of the surface", "atoms_like_it_with_itself": 2, "bond_lengths_ang": {"Mo": [2.65], "surface Si": [2.19]}, "height_over_the_clean_face's_outermost_heavy_atom_ang": 2.1, "binding_energy_eV": {"r²SCAN": 199.0, "RPBE": 199.01, "PBEsol": 199.05}, "shifts": [{"from": "free MoOCl4's Cl bonded to Mo", "eV": {"r²SCAN": -2.07, "RPBE": -2.14, "PBEsol": -2.03}, "initial-state_part_in_r²SCAN_eV": -0.08, "final-state_part_in_r²SCAN_eV": -1.99}], "in_r²SCAN": {"bader_charge_without_and_with_the_hole_e": [-0.7, -0.07], "species'_gain_of_bader_electrons_with_the_hole": 0.57, "range_of_the_like_atoms'_initial-state_shifts_from_this_one_eV": [0.0, 0.17], "correction_for_the_hole's_images_already_included_eV": -0.01}}, {"line": "O 1s", "atom": "O3", "which_is": "O in MoOCl4, bonded to Mo, and to Si of the surface", "atoms_like_it_with_itself": 1, "bond_lengths_ang": {"Mo": [1.84], "surface Si": [1.67]}, "height_over_the_clean_face's_outermost_heavy_atom_ang": 1.5, "binding_energy_eV": {"r²SCAN": 530.57, "RPBE": 530.55, "PBEsol": 530.74}, "shifts": [{"from": "free MoOCl4's O bonded to Mo", "eV": {"r²SCAN": -3.83, "RPBE": -3.83, "PBEsol": -3.64}, "initial-state_part_in_r²SCAN_eV": -1.64, "final-state_part_in_r²SCAN_eV": -2.19}], "in_r²SCAN": {"bader_charge_without_and_with_the_hole_e": [-1.27, -0.84], "species'_gain_of_bader_electrons_with_the_hole": 0.77, "correction_for_the_hole's_images_already_included_eV": 0.0}}, {"line": "Cl 2p3/2", "atom": "Cl4", "which_is": "Cl in MoOCl4, bonded to Mo, and to Ni of the surface", "atoms_like_it_with_itself": 1, "bond_lengths_ang": {"Mo": [2.4], "surface Ni": [2.23]}, "height_over_the_clean_face's_outermost_heavy_atom_ang": 2.5, "binding_energy_eV": {"r²SCAN": 198.3, "RPBE": 198.37, "PBEsol": 198.42}, "shifts": [{"from": "free MoOCl4's Cl bonded to Mo", "eV": {"r²SCAN": -2.76, "RPBE": -2.78, "PBEsol": -2.66}, "initial-state_part_in_r²SCAN_eV": -0.45, "final-state_part_in_r²SCAN_eV": -2.31}], "in_r²SCAN": {"bader_charge_without_and_with_the_hole_e": [-0.51, -0.01], "species'_gain_of_bader_electrons_with_the_hole": 0.73, "correction_for_the_hole's_images_already_included_eV": -0.01}}, {"line": "Cl 2p3/2", "atom": "Cl5", "which_is": "Cl in MoOCl4, bonded to Mo", "atoms_like_it_with_itself": 1, "bond_lengths_ang": {"Mo": [2.31]}, "height_over_the_clean_face's_outermost_heavy_atom_ang": 4.3, "doubt": "The hole draws much of an electron from the slab, although it lies over 4 Å above the surface. That state may be weak in a spectrum, whose main line would then lie higher.", "binding_energy_eV": {"r²SCAN": 197.44, "RPBE": 197.55, "PBEsol": 197.59}, "shifts": [{"from": "free MoOCl4's Cl bonded to Mo", "eV": {"r²SCAN": -3.63, "RPBE": -3.6, "PBEsol": -3.49}, "initial-state_part_in_r²SCAN_eV": -1.64, "final-state_part_in_r²SCAN_eV": -1.99}], "in_r²SCAN": {"bader_charge_without_and_with_the_hole_e": [-0.49, 0.03], "species'_gain_of_bader_electrons_with_the_hole": 0.84, "correction_for_the_hole's_images_already_included_eV": -0.1}}, {"line": "Ni 2p3/2", "atom": "Ni6", "which_is": "surface Ni bonded to 4 Si, and to Cl and Mo of the species", "atoms_like_it_with_itself": 1, "bond_lengths_ang": {"Si": [2.26, 2.31, 2.33, 2.34], "species Cl": [2.23], "species Mo": [2.76]}, "height_over_the_clean_face's_outermost_heavy_atom_ang": 0.3, "binding_energy_eV": {"r²SCAN": 852.98, "RPBE": 852.94, "PBEsol": 852.94}, "shifts": [{"from": "the substrate's own line", "eV": {"r²SCAN": -0.76, "RPBE": -0.74, "PBEsol": -0.73}, "initial-state_part_in_r²SCAN_eV": -0.69, "final-state_part_in_r²SCAN_eV": -0.07}], "in_r²SCAN": {"bader_charge_without_and_with_the_hole_e": [-0.35, 0.0], "correction_for_the_hole's_images_already_included_eV": 0.0}}, {"line": "Si 2p3/2", "atom": "Si7", "which_is": "surface Si bonded to 4 Ni and Si, and to Cl and Mo of the species", "atoms_like_it_with_itself": 1, "bond_lengths_ang": {"Ni": [2.33, 2.39, 2.5, 2.51], "Si": [2.51], "species Cl": [2.27], "species Mo": [2.54]}, "height_over_the_clean_face's_outermost_heavy_atom_ang": 0.2, "binding_energy_eV": {"r²SCAN": 99.81, "RPBE": 99.86, "PBEsol": 99.95}, "shifts": [{"from": "the substrate's own line", "eV": {"r²SCAN": 0.24, "RPBE": 0.18, "PBEsol": 0.19}, "initial-state_part_in_r²SCAN_eV": 0.21, "final-state_part_in_r²SCAN_eV": 0.03}], "in_r²SCAN": {"bader_charge_without_and_with_the_hole_e": [0.56, -0.16], "correction_for_the_hole's_images_already_included_eV": 0.0}}, {"line": "Si 2p3/2", "atom": "Si8", "which_is": "surface Si bonded to 4 Ni and Si, and to Cl of the species", "atoms_like_it_with_itself": 1, "bond_lengths_ang": {"Ni": [2.26, 2.37, 2.39, 2.39], "Si": [2.48], "species Cl": [2.19]}, "height_over_the_clean_face's_outermost_heavy_atom_ang": 0.1, "binding_energy_eV": {"r²SCAN": 99.85, "RPBE": 99.9, "PBEsol": 100.01}, "shifts": [{"from": "the substrate's own line", "eV": {"r²SCAN": 0.29, "RPBE": 0.23, "PBEsol": 0.24}, "initial-state_part_in_r²SCAN_eV": 0.21, "final-state_part_in_r²SCAN_eV": 0.08}], "in_r²SCAN": {"bader_charge_without_and_with_the_hole_e": [0.76, -0.03], "correction_for_the_hole's_images_already_included_eV": 0.0}}, {"line": "Si 2p3/2", "atom": "Si9", "which_is": "surface Si bonded to 4 Ni and Si, and to O of the species", "atoms_like_it_with_itself": 1, "bond_lengths_ang": {"Ni": [2.25, 2.38, 2.39, 2.43], "Si": [2.44], "species O": [1.67]}, "height_over_the_clean_face's_outermost_heavy_atom_ang": 0.0, "binding_energy_eV": {"r²SCAN": 99.79, "RPBE": 99.85, "PBEsol": 99.94}, "shifts": [{"from": "the substrate's own line", "eV": {"r²SCAN": 0.23, "RPBE": 0.17, "PBEsol": 0.18}, "initial-state_part_in_r²SCAN_eV": -0.01, "final-state_part_in_r²SCAN_eV": 0.24}], "in_r²SCAN": {"bader_charge_without_and_with_the_hole_e": [1.02, 0.37], "correction_for_the_hole's_images_already_included_eV": 0.0}}], "agreement_of_the_functionals": {"shifts_whose_sign_they_agree_on": 9, "shifts_whose_sign_they_disagree_on": 0, "their_mean_span": "0.14 eV, or 6% of the shifts' mean size"}, "clean_face's_top_atoms'_binding_energies_in_r²SCAN_eV": ["Si bonded to 4 Ni and Si, 0.0 Å deep: 98.99", "Ni bonded to 4 Si, 0.0 Å deep: 852.90", "Si bonded to 5 Ni, 0.0 Å deep: 99.49", "Ni bonded to 5 Si, 0.1 Å deep: 852.82", "Ni bonded to 6 Si, 1.4 Å deep: 853.49", "Si bonded to 6 Ni and Si, 1.7 Å deep: 99.35", "Ni bonded to 6 Si, 2.0 Å deep: 853.55"], "structure": {"about": "In Å, with z along the outward normal. The atoms with lines are numbered, and the rest of the species and the slab's nearest atoms follow.", "cell_ang": [[10.179, 0.0, 0.0], [0.0, 11.095, 0.0], [0.0, 0.0, 21.0]], "atoms": ["Mo1 0.00 0.00 0.00", "Cl2 -2.65 -0.01 0.06", "O3 -0.37 -1.73 -0.51", "Cl4 -0.37 2.32 0.50", "Cl5 0.06 -0.35 2.29", "Ni6 0.00 2.18 -1.69", "Si7 1.65 0.54 -1.85", "Si8 -3.31 0.50 -1.96", "Si9 -0.85 -2.33 -1.99", "Cl 2.43 -0.08 0.20", "Ni -2.55 -3.80 -2.03", "Si 0.92 2.87 -3.64", "Ni -5.06 1.92 -2.05", "Si -0.78 4.30 -2.16", "Si -1.32 1.10 -3.30", "Ni -2.39 -1.16 -3.39", "Ni 0.03 -4.53 -2.19", "Ni -4.96 -0.59 -3.30", "Ni 2.61 2.70 -2.18", "Ni -2.53 2.74 -2.18", "Ni 0.14 -0.66 -3.46", "Si 1.06 -2.83 -3.43", "Ni 2.65 -1.17 -3.37", "Si 3.57 1.01 -3.40", "Si -1.57 -4.68 -3.77", "Si -4.11 2.90 -3.76", "Si -3.35 -0.09 -5.19", "Si -0.81 -1.71 -5.23", "Si 1.74 -0.09 -5.20", "Si -3.98 -2.79 -3.43", "Si 1.84 -5.97 -2.08"]}, "run_times": ["the ground state of a slab in VASP, in PBEsol and then RPBE and then r²SCAN (86 atoms): 1,555 s on 16 vCPUs (AMD EPYC).", "a core hole of a slab in VASP, in PBEsol and then RPBE and then r²SCAN, 9 runs (86 atoms): 1,298 to 2,939 s each on 16 vCPUs (AMD EPYC)."]}